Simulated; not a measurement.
{"step": "MoH2(cyclo[CCHCHCHCH])(Cp)* → MoH2(Cp)* + cyclo[CCHCHCHCH]*", "abbreviations": {"Cp": "cyclopentadienyl, C5H5"}, "face": "Mo(321)", "about": "Part of a network of reactions for the thermal atomic layer deposition of Mo on itself. The slab was cut from the crystal at rev-vdW-DF2's lattice (a = 3.149 Å), and is 8.2 Å thick, with its lowest 45% of atoms held. It has narrow (110) terraces, between close-packed steps. In rev-vdW-DF2's tests of this slab with Cl, CO and an adatom, a finer k-mesh than the energies' moved an energy of adsorption by up to 0.02 eV (0.9%), a wider cell (where the site was the same) by 0.010 eV (0.5%), and more held layers by 0.007 eV (0.4%), where the percentages are of those energies' mean size.", "method": "Plane-wave PAW DFT in our DFT code. rev-vdW-DF2 made the structures and vibrations, from starts that learned potentials proposed, and r²SCAN+rVV10, optB88-vdW and RPBE are single points on those structures. optB88-vdW is close kin to rev-vdW-DF2, so their agreement shows little, and RPBE has no dispersion, so it binds large fragments too weakly. A star marks what is adsorbed. Each fragment is alone in its cell on a clean face, where a film that grows is crowded and rough. Energies are electronic, with no zero-point energy unless they say so. The slab is Mo99, with its lowest 45 atoms held, in a cell of 1.67 nm² by 25 Å, with a dipole correction. Its k-mesh is 2×2 shifted for structures and 2×2 shifted for energies, which are extrapolated from a Gaussian smearing of 0.2 eV. Each energy had a search for lower electronic states. rev-vdW-DF2's also tested for a magnet, and the other methods have spin only where it found one. Wavenumbers are with the slab held still, so by the reduced mass the stretch of a bond to one of its atoms is too low, by up to about half where that atom is much the lighter. Reactants and products are each at their lowest found, and apart, from runs that aren't among those timed here. Atoms count as bonded within 1.22 times the sum of their covalent radii plus 0.1 Å, and hollows of different stacking aren't told apart.", "search": "The learned potential PET-MAD began 32 scans, and refined the lowest, which it also tried at 24 other places. Another learned potential climbed from 32 copies of the lowest tops. DFT tried 1 of the lowest paths, and a lower one may exist. Moves between sites and conformers are taken to be faster than the step. One calculator jumped between all these structures, which is the likely cause of any warning on its trajectory's energy.", "known_errors": ["Against 15 barriers of small molecules on Ru, Rh, Ir and NiAl, derived from measurements (three are those of functionals that match molecular beams, one of them RPBE), the mean absolute error was 0.41 eV (46% of the mean size) in rev-vdW-DF2, 0.50 (55%) in r²SCAN+rVV10, 0.35 (39%) in optB88-vdW and 0.16 (18%) in RPBE. On average rev-vdW-DF2 put the 7 from the gas 0.56 eV (77%) too low, the 5 splittings on the surface 0.29 eV (31%) too low and the 3 recombinations 0.28 eV (22%) too high. In rev-vdW-DF2, 29 differences between them of over 0.2 eV (0.87 on average) were 58% off, and 86% had the right sign. So rev-vdW-DF2 missed our pass mark (0.2 eV and 25%, with differences under 50% off and 85% right in sign). RPBE met it. Trends between faces are barely tested. No measured case had a halogen, a precursor or a large ligand, or was on Mo or a silicide.", "In all 26 whole reactions that were checked against tabulated enthalpies (of metal halides, carbonyls and RuO₄), all four methods put the way from the gaseous precursor to the film too far uphill, by a mean 1.6 to 1.9 eV a molecule (47% to 57% of the mean size). Their spread doesn't show this error, and how it's shared among the steps is unknown.", "A random 162 steps were searched again on PET-MAD alone, about three times as hard and from another seed. In rev-vdW-DF2 its top was over 0.1 eV lower (about 14% of a typical barrier) in 24, and that much higher in 11. Only 10 of the lower ones were converged saddles that lead to the products, and those were at most 0.5 eV lower.", "As a test of the program alone, VASP made r²SCAN+rVV10 single points on the same structures for 1099 steps of smaller fragments without spin. Its barriers differed from our DFT code's by a mean 0.004 eV (0.6% of their mean size), and by at most 0.03."], "outcome": "The top is a saddle that was converged on DFT's forces, with a negative curvature along its mode. DFT relaxations from its two sides gave the structures before and after it. Those could stop at 0.05 eV/Å, so either may be a shelf and no true minimum.", "top_above_the_reactants_eV": {"rev-vdW-DF2": 0.47, "r²SCAN+rVV10": 0.46, "optB88-vdW": 0.44, "RPBE": 0.3, "range": "0.17 eV, 41% of their mean size (0.03 eV without RPBE)"}, "reaction_energy_eV": {"rev-vdW-DF2": -0.49, "r²SCAN+rVV10": -0.56, "optB88-vdW": -0.56, "RPBE": -0.9, "range": "0.41 eV, 65% of their mean size (0.07 eV without RPBE)", "signs": "agree"}, "rates": {"about": "By transition-state theory, at kT/h over the highest in free energy of the top and the two sides, with no tunnelling, diffusion or count of equivalent paths. Where two fragments meet, a constant is per site, and is to be multiplied by both coverages. The adsorbate's atoms vibrate harmonically on a rigid slab, with imaginary modes and those under 50 cm⁻¹ raised to that, which understates the entropy of what is loosely bound.", "°C": [200, 300, 400], "forward": {"rev-vdW-DF2_zero_point_change_to_the_top_eV": -0.03, "rev-vdW-DF2_prefactor_over_the_top_at_300_°C_per_s": "8.4e+12", "log10_rate_constant_per_s": {"rev-vdW-DF2": [8.2, 9.0, 9.6], "r²SCAN+rVV10": [8.3, 9.1, 9.7], "optB88-vdW": [8.5, 9.3, 9.9], "RPBE": [10.0, 10.5, 10.9], "range": [1.8, 1.5, 1.3], "range_without_RPBE": [0.3, 0.3, 0.3]}}, "backward": {"rev-vdW-DF2_zero_point_change_to_the_top_eV": -0.09, "rev-vdW-DF2_prefactor_over_the_top_at_300_°C_per_s": "5.5e+12", "log10_rate_constant_per_s": {"rev-vdW-DF2": [3.4, 5.1, 6.3], "r²SCAN+rVV10": [2.8, 4.6, 5.9], "optB88-vdW": [3.0, 4.7, 5.9], "RPBE": [0.9, 3.0, 4.5], "range": [2.5, 2.1, 1.8], "range_without_RPBE": [0.6, 0.5, 0.4]}}}, "in_rev-vdW-DF2": {"apart": {"MoH2(cyclo[CCHCHCHCH])(Cp)*": "Mo to 6 Mo; C to 3 Mo (×2); H to 1 Mo (×3); C to 1 Mo (×5); C to 2 Mo (×2); H to 2 Mo", "MoH2(Cp)*": "Mo to 6 Mo; C to 1 Mo (×2); C to 3 Mo (×2); H to 1 Mo (×3); H to 2 Mo", "cyclo[CCHCHCHCH]*": "C to 2 Mo; C to 1 Mo (×4)"}, "along_the_path": {"before": {"eV_against_the_top_on_the_structures_mesh": -0.44, "parting_Mo1–C12_Å": 2.17, "bonded": "Mo to 6 Mo; C to 3 Mo (×2); H to 1 Mo (×3); C to 1 Mo (×5); C to 2 Mo (×2); H to 2 Mo"}, "top": {"eV_against_the_top_on_the_structures_mesh": 0.0, "parting_Mo1–C12_Å": 2.75, "bonded": "Mo to 6 Mo; C to 3 Mo (×2); H to 1 Mo (×3); C to 1 Mo (×5); C to 2 Mo (×2); H to 2 Mo"}, "after": {"eV_against_the_top_on_the_structures_mesh": -0.31, "parting_Mo1–C12_Å": 3.4, "bonded": "Mo to 6 Mo; C to 3 Mo (×3); H to 1 Mo (×3); C to 1 Mo (×4); C to 2 Mo (×2); H to 2 Mo"}}, "at_the_top": {"bonds_to_the_slab_Å": {"Mo1–Mo(s)": [2.55, 2.69, 2.71, 3.0, 3.0, 3.1], "C2–Mo(s)": [2.35, 2.39, 2.47], "H3–Mo(s)": [2.09], "C4–Mo(s)": [2.31], "C8–Mo(s)": [2.23], "C10–Mo(s)": [2.35, 2.39, 2.44], "H11–Mo(s)": [2.14], "C12–Mo(s)": [2.19, 2.67], "C13–Mo(s)": [2.36, 2.48], "C15–Mo(s)": [2.36], "C17–Mo(s)": [2.65], "C19–Mo(s)": [2.39], "H21–Mo(s)": [1.98, 2.02], "H22–Mo(s)": [1.89]}, "own_bonds_Å": {"C2–H3": 1.14, "Mo1–C4": 2.49, "C2–C4": 1.52, "Mo1–C6": 2.15, "C4–C6": 1.46, "Mo1–C8": 2.5, "C6–C8": 1.46, "C2–C10": 1.54, "C8–C10": 1.52, "C12–C13": 1.48, "C13–C15": 1.45, "C15–C17": 1.42, "C12–C19": 1.46, "C17–C19": 1.44, "Mo1–H21": 1.91, "Mo1–H22": 1.94}, "bader_charge_e": -2.47, "bader_charges_e": {"Mo1": 0.76, "C2": -0.4, "C4": -0.27, "C6": -0.2, "C8": -0.28, "C10": -0.39, "C12": -0.43, "C13": -0.27, "C15": -0.16, "C17": -0.11, "C19": -0.21}, "work_function_eV": {"clean": 4.46, "with_it": 3.98}, "d_band_centre_of_the_bonded_atoms_when_clean_eV": -0.19, "largest_move_of_a_slab_atom_Å": 0.16, "wavenumbers_cm-1": "115i 95 133 139 166 178 187 197 234 254 257 269 287 300 390 483 515 534 557 575 674 678 693 702 713 746 786 787 797 812 827 831 847 868 912 923 971 976 989 997 1014 1027 1042 1046 1055 1075 1076 1120 1132 1193 1202 1252 1257 1270 1295 1329 1369 2499 2556 2734 2932 2974 2983 3068 3095 3128", "structure_Å": "Mo1 0.00 0.00 0.87; C2 -3.19 -0.99 0.77; H3 -4.25 -1.06 1.18; C4 -2.39 0.05 1.54; H5 -2.93 0.92 1.95; C6 -1.40 -0.58 2.39; H7 -1.23 -0.31 3.44; C8 -1.24 -1.93 1.86; H9 -0.75 -2.69 2.48; C10 -2.44 -2.32 1.01; H11 -3.14 -3.03 1.56; C12 -0.08 2.70 1.38; C13 1.19 3.43 1.48; H14 2.19 2.92 1.36; C15 1.03 4.60 2.32; H16 1.83 5.20 2.76; C17 -0.34 4.67 2.67; H18 -0.80 5.42 3.31; C19 -1.02 3.51 2.14; H20 -2.02 3.20 2.47; H21 1.82 0.44 0.50; H22 1.29 -1.12 1.78; Mo(s) 1.96 0.61 -1.46; Mo(s) -0.43 -0.80 -1.52; Mo(s) -2.46 0.79 -0.65; Mo(s) -0.12 2.18 -0.75; Mo(s) -0.32 -2.87 0.05; Mo(s) 2.09 -1.52 0.12; Mo(s) -2.83 -2.15 -1.39; Mo(s) -4.94 -0.50 -0.72; Mo(s) -2.67 -4.44 0.01; Mo(s) -2.13 3.77 0.05; Mo(s) 2.30 3.59 -0.73; Mo(s) 0.31 5.17 0.15"}}, "notes": ["Whatever has over nine atoms other than H is in a wider cell than the rest. Each energy is taken against its own cell's clean slab."], "doubts": ["Some of these results are doubtful; see the notes after them."], "notes_on_the_results": {"doubts": ["MoH2(cyclo[CCHCHCHCH])(Cp)* has a ring that lies on the slab, and holds its Mo by only one carbon, so it's well on the way to splitting."]}, "run_times": ["a search for a fragment's poses with the learned potential PET-MAD (121 atoms): 1,506 s on 16 vCPUs (Intel Xeon).", "a search for a step's saddles with the learned potential PET-MAD (121 atoms): 1,378 s on 16 vCPUs (AMD EPYC).", "rev-vdW-DF2 search for a saddle and its ends in our DFT code, with the learned potential PET-MAD choosing the steps (121 atoms): 1,781 s on 16 vCPUs (AMD EPYC).", "rev-vdW-DF2 relaxation of a slab in our DFT code (99 atoms): 82 s on 16 vCPUs (AMD EPYC).", "rev-vdW-DF2 single point on a slab in our DFT code, with a search for lower electronic states, 3 runs (99 to 121 atoms): 57 to 822 s each on 16 vCPUs (AMD EPYC, Intel Xeon).", "r²SCAN+rVV10 single point on a slab in our DFT code, with a search for lower electronic states, 2 runs (99 to 121 atoms): 197 to 292 s each on 16 vCPUs (AMD EPYC).", "optB88-vdW single point on a slab in our DFT code, with a search for lower electronic states, 2 runs (99 to 121 atoms): 90 to 127 s each on 16 vCPUs (AMD EPYC).", "RPBE single point on a slab in our DFT code, with a search for lower electronic states, 2 runs (99 to 121 atoms): 51 to 54 s each on 16 vCPUs (AMD EPYC).", "searches for saddles and their ends with a learned potential, and not DFT (121 atoms): 45 s on one shared H100.", "rev-vdW-DF2 force constants of an adsorbate by finite differences in our DFT code, 4 runs (121 atoms): 1,380 to 2,200 s each on 16 vCPUs (AMD EPYC, Intel Xeon)."]}